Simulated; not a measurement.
{"series": "Responses to fields and strains: Fluorite oxides with 4 La on cation sites and 4 Nb on cation sites, in a cell of 32 formula units, stress-free", "what_changes": "the host", "about": "These values are gathered from the members' own records, and the series may have further members that aren't given here. A pair of members is compared in the methods that have both. The methods disagree on it if two put it in opposite orders, each by more than any stated margin, and it's otherwise too close to tell if one is within that margin. Signs are counted likewise. A percentage is null where the mean size is within the margin. Agreement between methods doesn't show that they're right.", "quantities": [{"quantity": "the polar phase's mean static permittivity", "methods_and_checks": ["DFT, for one domain at 0 K, from structures that the learned potential PET-MAD proposed. Each functional has its own relaxations. Against measurements, the static permittivity of stress-free cells in r²SCAN+rVV10 had errors of −31 to +145% (8 values) in HfO2 and its alloys and −11 to +27% (6 values) in ZrO2 and its alloys."], "members": [{"member": "Hf0.5Zr0.5O2", "note": "Its own record lists a doubt. The polar phase's ions don't respond linearly to fields of ±1 MV/cm in r²SCAN+rVV10, so its linear values may hold only for much smaller ones. The polar phase's ions don't respond linearly to strains of ±0.5% in r²SCAN+rVV10, so its linear values may hold only for much smaller ones.", "r²SCAN+rVV10": 30.8, "PBEsol": 35.8, "LDA": 28.9}, {"member": "HfO2", "r²SCAN+rVV10": 27.8, "PBEsol": 30.7, "LDA": 27.2}, {"member": "ZrO2", "note": "In r²SCAN+rVV10 and PBEsol the polar cell lies 40 to 43% of the way from the pure phase to the tetragonal phase, so its piezoelectric constants can be far from an undistorted one's. In r²SCAN+rVV10 the polar cell would deform if it were wholly free, so its permittivity is only that of a held cell. The polar phase's ions don't respond linearly to fields of ±1 MV/cm in r²SCAN+rVV10, so its linear values may hold only for much smaller ones.", "PBEsol": 45.1, "LDA": 34.5}]}, {"quantity": "the polar phase's e33, in C/m²", "methods_and_checks": ["DFT, for one domain at 0 K, from structures that the learned potential PET-MAD proposed. Each functional has its own relaxations. Signs are for an axis along the polarisation, as counted from the fluorite structure. This quantity wasn't checked against measurements in HfO2 or ZrO2."], "members": [{"member": "Hf0.5Zr0.5O2", "note": "Its own record lists a doubt. The polar phase's ions don't respond linearly to fields of ±1 MV/cm in r²SCAN+rVV10, so its linear values may hold only for much smaller ones. The polar phase's ions don't respond linearly to strains of ±0.5% in r²SCAN+rVV10, so its linear values may hold only for much smaller ones.", "r²SCAN+rVV10": -3.79, "PBEsol": -4.74, "LDA": -3.02}, {"member": "HfO2", "r²SCAN+rVV10": -3.06, "PBEsol": -3.31, "LDA": -2.71}, {"member": "ZrO2", "note": "No value in r²SCAN+rVV10. It's unstable against some strain, so nothing that rests on its stiffness is given. In r²SCAN+rVV10 and PBEsol the polar cell lies 40 to 43% of the way from the pure phase to the tetragonal phase, so its piezoelectric constants can be far from an undistorted one's. In r²SCAN+rVV10 the polar cell would deform if it were wholly free. The polar phase's ions don't respond linearly to fields of ±1 MV/cm in r²SCAN+rVV10, so its linear values may hold only for much smaller ones.", "PBEsol": -2.93, "LDA": -1.84}], "agreement": {"margin": 0.015, "all methods": {"on_each_member's_sign": {"agree": 3, "disagree": 0}, "on_each_pair's_order": {"agree": 3, "disagree": 0}}, "LDA against PBEsol": {"on_each_member's_sign": {"agree": 3, "disagree": 0}, "on_each_pair's_order": {"agree": 3, "disagree": 0}, "mean_difference": 1.14, "mean_absolute_difference_as_percent_of_the_mean_size": 31.1, "mean_absolute_difference_in_changes_between_members_as_percent_of_their_mean_size": 61.9}, "r²SCAN+rVV10 against PBEsol": {"on_each_member's_sign": {"agree": 2, "disagree": 0}, "on_each_pair's_order": {"agree": 1, "disagree": 0}, "mean_difference": 0.6, "mean_absolute_difference_as_percent_of_the_mean_size": 14.9, "mean_absolute_difference_in_changes_between_members_as_percent_of_their_mean_size": 49.0}}}, {"quantity": "the polar phase's d33 with its plane clamped, in pm/V", "methods_and_checks": ["DFT, for one domain at 0 K, from structures that the learned potential PET-MAD proposed. Each functional has its own relaxations. Signs are for an axis along the polarisation, as counted from the fluorite structure. This quantity wasn't checked against measurements in HfO2 or ZrO2."], "members": [{"member": "Hf0.5Zr0.5O2", "note": "Its own record lists a doubt. The polar phase's softest strain has a modulus of 51 GPa in r²SCAN+rVV10, 35 GPa in PBEsol and 70 GPa in LDA, so the constants d that involve it are uncertain. The polar phase's ions don't respond linearly to fields of ±1 MV/cm in r²SCAN+rVV10, so its linear values may hold only for much smaller ones. The polar phase's ions don't respond linearly to strains of ±0.5% in r²SCAN+rVV10, so its linear values may hold only for much smaller ones.", "r²SCAN+rVV10": -13.9, "PBEsol": -19.97, "LDA": -10.46}, {"member": "HfO2", "r²SCAN+rVV10": -10.23, "PBEsol": -11.57, "LDA": -8.74}, {"member": "ZrO2", "note": "No value in r²SCAN+rVV10. It's unstable against some strain, so nothing that rests on its stiffness is given. In r²SCAN+rVV10 and PBEsol the polar cell lies 40 to 43% of the way from the pure phase to the tetragonal phase, so its piezoelectric constants can be far from an undistorted one's. In r²SCAN+rVV10 the polar cell would deform if it were wholly free. The polar phase's softest strain has a modulus of 4 GPa in PBEsol and 51 GPa in LDA, so the constants d that involve it are uncertain. The polar phase's ions don't respond linearly to fields of ±1 MV/cm in r²SCAN+rVV10, so its linear values may hold only for much smaller ones.", "PBEsol": -59.61, "LDA": -5.28}], "agreement": {"margin": 0.05, "all methods": {"on_each_member's_sign": {"agree": 3, "disagree": 0}, "on_each_pair's_order": {"agree": 1, "disagree": 2}}, "LDA against PBEsol": {"on_each_member's_sign": {"agree": 3, "disagree": 0}, "on_each_pair's_order": {"agree": 1, "disagree": 2}, "mean_difference": 22.2, "mean_absolute_difference_as_percent_of_the_mean_size": 73.1, "mean_absolute_difference_in_changes_between_members_as_percent_of_their_mean_size": 107.2}, "r²SCAN+rVV10 against PBEsol": {"on_each_member's_sign": {"agree": 2, "disagree": 0}, "on_each_pair's_order": {"agree": 1, "disagree": 0}, "mean_difference": 3.7, "mean_absolute_difference_as_percent_of_the_mean_size": 23.5, "mean_absolute_difference_in_changes_between_members_as_percent_of_their_mean_size": 56.3}}}, {"quantity": "the tetragonal phase's mean static permittivity", "methods_and_checks": ["DFT, for one domain at 0 K, from structures that the learned potential PET-MAD proposed. Each functional has its own relaxations. Against measurements, the static permittivity of stress-free cells in r²SCAN+rVV10 had errors of −31 to +145% (8 values) in HfO2 and its alloys and −11 to +27% (6 values) in ZrO2 and its alloys."], "members": [{"member": "Hf0.5Zr0.5O2", "note": "In every method the tetragonal cell has distorted with the cell's own period, and only 42 to 79% of the Hf and Zr that could have eight bonds keep them. That can halve its permittivity.", "r²SCAN+rVV10": 38.9, "r²SCAN": 49.8, "PBEsol": 41.6, "LDA": 36.0, "HSE06": 33.7}, {"member": "HfO2", "note": "In every method the tetragonal cell has distorted with the cell's own period, and only 33 to 71% of the Hf and Zr that could have eight bonds keep them. That can halve its permittivity.", "r²SCAN+rVV10": 40.8, "r²SCAN": 29.2, "PBEsol": 42.3, "LDA": 35.9, "HSE06": 28.3}, {"member": "ZrO2", "note": "In r²SCAN+rVV10, r²SCAN, PBEsol and HSE06 the tetragonal cell has distorted with the cell's own period, and only 71 to 79% of the Hf and Zr that could have eight bonds keep them. That can halve its permittivity.", "r²SCAN+rVV10": 36.2, "r²SCAN": 38.0, "PBEsol": 38.9, "LDA": 35.4, "HSE06": 37.8}], "agreement": {"margin": 0.4, "all methods": {"on_each_member's_sign": {"agree": 3, "disagree": 0}, "on_each_pair's_order": {"agree": 0, "disagree": 3}}, "r²SCAN against r²SCAN+rVV10": {"on_each_member's_sign": {"agree": 3, "disagree": 0}, "on_each_pair's_order": {"agree": 1, "disagree": 2}, "mean_difference": 0.367, "mean_absolute_difference_as_percent_of_the_mean_size": 21.0, "mean_absolute_difference_in_changes_between_members_as_percent_of_their_mean_size": 489.1}, "PBEsol against r²SCAN+rVV10": {"on_each_member's_sign": {"agree": 3, "disagree": 0}, "on_each_pair's_order": {"agree": 3, "disagree": 0}, "mean_difference": 2.3, "mean_absolute_difference_as_percent_of_the_mean_size": 6.0, "mean_absolute_difference_in_changes_between_members_as_percent_of_their_mean_size": 26.1}, "LDA against r²SCAN+rVV10": {"on_each_member's_sign": {"agree": 3, "disagree": 0}, "on_each_pair's_order": {"agree": 2, "disagree": 0, "too_close_to_tell": 1}, "mean_difference": -2.87, "mean_absolute_difference_as_percent_of_the_mean_size": 7.4, "mean_absolute_difference_in_changes_between_members_as_percent_of_their_mean_size": 89.1}, "HSE06 against r²SCAN+rVV10": {"on_each_member's_sign": {"agree": 3, "disagree": 0}, "on_each_pair's_order": {"agree": 0, "disagree": 3}, "mean_difference": -5.37, "mean_absolute_difference_as_percent_of_the_mean_size": 16.7, "mean_absolute_difference_in_changes_between_members_as_percent_of_their_mean_size": 306.5}}}, {"quantity": "the monoclinic phase's mean static permittivity", "methods_and_checks": ["DFT, for one domain at 0 K, from structures that the learned potential PET-MAD proposed. Each functional has its own relaxations. Against measurements, the static permittivity of stress-free cells in r²SCAN+rVV10 had errors of −31 to +145% (8 values) in HfO2 and its alloys and −11 to +27% (6 values) in ZrO2 and its alloys."], "members": [{"member": "Hf0.5Zr0.5O2", "note": "In r²SCAN+rVV10 the monoclinic cell lies 25% of the way from the pure phase to the tetragonal phase, so its permittivity can be far from an undistorted one's.", "r²SCAN+rVV10": 23.4, "r²SCAN": 24.7, "PBEsol": 23.1, "LDA": 21.8, "HSE06": 24.5}, {"member": "HfO2", "r²SCAN+rVV10": 21.5, "r²SCAN": 22.2, "PBEsol": 22.0, "LDA": 20.8, "HSE06": 21.6}, {"member": "ZrO2", "note": "In r²SCAN the monoclinic cell lies 26% of the way from the pure phase to the tetragonal phase, so its permittivity can be far from an undistorted one's.", "r²SCAN+rVV10": 23.7, "r²SCAN": 26.9, "PBEsol": 24.3, "LDA": 22.7, "HSE06": 26.7}], "agreement": {"margin": 0.2, "all methods": {"on_each_member's_sign": {"agree": 3, "disagree": 0}, "on_each_pair's_order": {"agree": 3, "disagree": 0}}, "r²SCAN against r²SCAN+rVV10": {"on_each_member's_sign": {"agree": 3, "disagree": 0}, "on_each_pair's_order": {"agree": 3, "disagree": 0}, "mean_difference": 1.73, "mean_absolute_difference_as_percent_of_the_mean_size": 7.6, "mean_absolute_difference_in_changes_between_members_as_percent_of_their_mean_size": 113.6}, "PBEsol against r²SCAN+rVV10": {"on_each_member's_sign": {"agree": 3, "disagree": 0}, "on_each_pair's_order": {"agree": 3, "disagree": 0}, "mean_difference": 0.267, "mean_absolute_difference_as_percent_of_the_mean_size": 2.0, "mean_absolute_difference_in_changes_between_members_as_percent_of_their_mean_size": 40.9}, "LDA against r²SCAN+rVV10": {"on_each_member's_sign": {"agree": 3, "disagree": 0}, "on_each_pair's_order": {"agree": 3, "disagree": 0}, "mean_difference": -1.1, "mean_absolute_difference_as_percent_of_the_mean_size": 4.8, "mean_absolute_difference_in_changes_between_members_as_percent_of_their_mean_size": 40.9}, "HSE06 against r²SCAN+rVV10": {"on_each_member's_sign": {"agree": 3, "disagree": 0}, "on_each_pair's_order": {"agree": 3, "disagree": 0}, "mean_difference": 1.4, "mean_absolute_difference_as_percent_of_the_mean_size": 6.1, "mean_absolute_difference_in_changes_between_members_as_percent_of_their_mean_size": 131.8}}}]}